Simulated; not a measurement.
{"material": "amorphous SiO₂/largely crystalline HfO₂ with an oxide layer of 75% Ta and 25% Sr", "family": "dipole layers between amorphous silica and largely crystalline hafnia", "design": {"dopant": "Ta", "codopant": "Sr", "share": 25}, "added_cations_1e14_per_cm2": {"Sr": 1.81, "Ta": 5.44}, "method": "Learned potentials made this structure. NEP89 quenched the two films, and PET-MAD relaxed them, and then, with every mass set to 25 u, melted the middle of the stack at 5000 K, held it at 3200 K for 4.5 ps, cooled it to 1400 K in 9 ps and then to 100 K, and relaxed it. r²SCAN at 500 eV (PAW, Γ point, dipole correction) then relaxed it for up to 12 steps, towards 0.12 eV/Å. Atoms tagged 0 stayed where the potentials put them, and those tagged 2 moved as one body. The undoped stacks' and crystalline oxides' values were calculated beforehand in the DFT code, with the same PAW files. A threshold shift is the vacuum step of a blank, which is the same stack with a layer of HfO₂, less this stack's.", "check_against_measurements": "This method missed its check: for six elements, differences between mean shifts were 0.32 V off, where 0.25 was allowed and predicting no change gives 0.44. That supports a large change's direction, and not its size. The other quantities are unchecked. Measured with Sr alone, in other stacks: the most negative of five caps of unknown dose (Kirsch et al., Applied Physics Letters, 2008), whose shifts were 0.25 to 0.6 V in size (Sivasubramani et al., VLSI Symposium 2007).", "limits": "There is no silicon channel, gate metal or fixed charge, and the layer was put at the interface by hand. The potentials have no explicit long-range electrostatics. PET-MAD's energies favour large dipoles more than r²SCAN's do, so it probably exaggerates differences between layers. The slab's free faces can set its gap. The melt's height is fixed by an assumed volume for each oxide, which the added thickness mostly repeats.", "note": "This is one small glass. Its step scatters from glass to glass by 0.6 to 1.2 V, depending on the layer, so only the mean of many is a prediction. A state's shares are as the DFT code divides it among the atoms, and another division would give other shares.", "zero_of_the_shifts": "The blank only adds HfO₂ to HfO₂, which should shift nothing, yet its vacuum step lies 0.26 ± 0.05 V from that of the stack with no layer, for an unknown cause. So the zero of these shifts is unsure by about that much, and those from the blank were mostly more negative than the measured ones.", "threshold_shift_of_all_cells_V": {"mean": -0.465, "standard_error": 0.065, "cells": 127, "mean_from_the_stack_with_no_layer": -0.205}, "r2SCAN": {"vacuum_step_hafnia_less_silica_eV": -1.526, "slab_gap_eV": 3.4, "highest_filled_state_shares": {"Si": 0.03, "O": 0.94, "Hf": 0.0, "Ta": 0.0, "Sr": 0.02}, "lowest_empty_state_shares": {"Si": 0.01, "O": 0.43, "Hf": 0.05, "Ta": 0.51, "Sr": 0.0}, "threshold_shift_V": -0.566, "largest_force_left_eV_per_angstrom": 0.294, "dopants": {"Sr": {"effective_coordination_number": 5.77, "oxygen_bond_angstrom": 2.545, "share_of_its_oxygens_on_Si": 0.33, "share_of_its_oxygens_on_Hf": 0.33}, "Ta": {"effective_coordination_number": 4.87, "oxygen_bond_angstrom": 1.928, "share_of_its_oxygens_on_Si": 0.44, "share_of_its_oxygens_on_Hf": 0.41}}, "Si_O_Si_bridges": 42, "oxygens_on_one_Si": 13, "O_O_bonds": 0}, "structure_from_the_learned_potentials": {"cell_angstrom": [10.5, 10.5, 30.0], "elements": "Si O Si Si Si O O O O Si O O Si O O O O O Si O O Si O O Si Si O Si O Si O O O O Si O O Si O Si O O O Si Si O Si Si Si O Si O O O Si O O O O O O O O Si O O O O O Si O O O Hf Hf Hf Hf Hf Hf O Hf O Hf O O O O O Hf Hf O O O O Hf O O O Hf O O O O O Hf O O O O Hf Hf Hf Hf O O O O O O O O Hf O Hf O O O Hf O O O O Hf O O O O Hf O Hf O O Hf O O O Ta O O Ta Sr O O O O O O O Sr O O O Ta O O Ta O Ta Ta", "tags": "1111011000111011111000110010011000100100011110010011110001100100001101111212212111112121222112222111121212112122121122111121122111221122222212221111111111111111111111111", "positions_angstrom": [[9.407, 8.487, 12.047], [6.222, 7.648, 10.21], [5.576, 6.629, 11.318], [2.686, 7.935, 9.611], [8.864, 7.868, 6.65], [8.902, 1.573, 12.862], [0.054, 7.464, 12.445], [5.533, 2.681, 6.987], [7.373, 4.471, 6.347], [2.384, 2.802, 9.203], [2.282, 8.926, 13.595], [9.241, 3.813, 10.666], [2.798, 7.641, 12.72], [10.433, 10.126, 8.878], [0.868, 0.547, 14.007], [8.791, 1.208, 10.113], [8.755, 8.134, 10.627], [3.207, 1.637, 9.971], [7.751, 7.393, 9.649], [9.747, 3.645, 5.699], [7.304, 3.575, 8.792], [9.928, 2.061, 6.079], [4.494, 7.395, 12.411], [0.649, 2.529, 12.315], [4.35, 5.27, 9.107], [6.373, 3.944, 7.498], [3.285, 9.424, 9.462], [0.784, 9.171, 7.866], [3.167, 4.187, 8.988], [8.594, 8.245, 14.885], [8.749, 9.67, 15.652], [6.188, 0.344, 5.969], [8.029, 0.079, 7.814], [1.421, 7.861, 8.552], [0.286, 3.649, 11.199], [2.064, 2.247, 7.74], [4.922, 0.519, 8.321], [5.798, 0.448, 12.445], [10.311, 8.581, 6.729], [8.949, 4.845, 6.48], [3.718, 6.763, 9.187], [8.379, 8.498, 13.298], [5.505, 8.84, 17.156], [8.55, 4.456, 9.352], [4.109, 0.288, 9.748], [1.906, 10.106, 7.183], [2.13, 1.106, 6.606], [8.656, 0.563, 11.597], [5.07, 1.144, 6.821], [5.334, 5.141, 7.839], [1.763, 9.928, 14.792], [3.116, 10.447, 15.516], [4.81, 0.032, 11.181], [7.904, 5.817, 9.881], [7.746, 10.481, 6.208], [3.649, 1.097, 6.023], [9.071, 6.394, 5.975], [5.08, 5.253, 10.586], [5.813, 1.986, 12.746], [9.815, 1.931, 7.708], [0.899, 1.515, 5.608], [5.55, 10.057, 13.859], [9.45, 4.824, 8.037], [9.256, 0.728, 8.647], [8.181, 7.773, 8.135], [7.981, 8.925, 5.768], [2.312, 7.751, 11.173], [7.218, 10.414, 11.787], [8.751, 1.072, 5.491], [10.415, 1.731, 13.494], [6.587, 6.207, 12.505], [0.997, 3.14, 9.87], [10.4, 6.091, 18.848], [7.067, 9.142, 24.08], [5.208, 7.704, 18.745], [8.817, 6.557, 22.981], [5.314, 1.306, 22.978], [3.609, 4.918, 20.324], [5.315, 6.555, 22.982], [6.949, 3.639, 18.783], [6.962, 5.051, 20.357], [6.934, 1.128, 18.982], [8.532, 2.387, 19.161], [1.594, 6.886, 17.146], [1.814, 10.436, 24.449], [5.295, 3.742, 20.663], [0.07, 5.149, 22.502], [0.814, 9.544, 16.092], [0.066, 9.144, 24.081], [1.815, 6.556, 22.985], [0.062, 10.398, 22.496], [1.8, 1.041, 20.8], [1.807, 3.751, 20.463], [3.564, 10.393, 22.494], [0.066, 3.892, 24.082], [7.067, 2.419, 22.69], [1.813, 2.742, 24.506], [5.549, 9.052, 20.201], [8.866, 7.57, 19.263], [3.625, 3.53, 18.735], [8.303, 9.587, 18.511], [8.817, 7.993, 24.508], [10.09, 2.639, 14.789], [5.315, 10.434, 24.451], [7.217, 10.207, 20.373], [0.067, 7.674, 22.69], [9.215, 1.524, 17.177], [8.705, 3.788, 20.628], [8.814, 10.435, 24.455], [3.58, 10.151, 20.37], [8.817, 1.306, 22.98], [3.566, 9.142, 24.079], [0.185, 10.108, 20.424], [1.815, 7.996, 24.509], [5.271, 1.024, 20.868], [1.84, 6.254, 20.756], [7.068, 10.392, 22.495], [3.565, 7.668, 22.693], [3.416, 8.772, 18.848], [8.858, 8.947, 20.787], [1.834, 8.975, 20.722], [5.261, 2.311, 19.208], [0.065, 2.426, 22.688], [1.923, 2.276, 19.014], [7.046, 6.668, 18.926], [7.067, 7.669, 22.691], [8.813, 5.184, 24.452], [1.905, 7.508, 19.152], [8.901, 1.072, 20.736], [3.59, 1.025, 18.908], [5.316, 2.742, 24.505], [3.562, 5.141, 22.499], [0.003, 4.756, 20.405], [3.687, 6.258, 18.719], [7.063, 5.143, 22.497], [3.565, 2.419, 22.691], [5.314, 5.183, 24.454], [3.564, 3.89, 24.082], [8.817, 2.743, 24.508], [1.813, 1.308, 22.977], [5.268, 6.28, 20.808], [5.316, 7.993, 24.505], [7.066, 3.89, 24.08], [1.815, 5.185, 24.461], [2.343, 6.343, 13.552], [9.234, 4.937, 13.418], [4.966, 10.073, 15.74], [5.44, 5.194, 14.807], [4.357, 7.7, 15.097], [9.799, 9.885, 17.307], [3.196, 5.529, 15.871], [0.442, 0.575, 18.618], [9.903, 7.191, 14.941], [5.464, 1.102, 16.459], [0.88, 5.004, 11.789], [8.808, 6.247, 20.853], [9.36, 4.614, 16.887], [0.187, 8.687, 18.838], [7.102, 3.771, 13.313], [9.884, 10.014, 11.804], [10.429, 3.223, 18.844], [0.807, 5.135, 15.291], [10.309, 2.991, 16.602], [9.236, 7.7, 17.175], [7.235, 7.433, 15.261], [0.281, 5.839, 13.435], [1.599, 2.759, 16.955], [5.745, 6.879, 14.239], [10.402, 6.255, 16.671]]}, "structure_after_r2SCAN": {"cell_angstrom": [10.5, 10.5, 30.0], "elements": "Si O Si Si Si O O O O Si O O Si O O O O O Si O O Si O O Si Si O Si O Si O O O O Si O O Si O Si O O O Si Si O Si Si Si O Si O O O Si O O O O O O O O Si O O O O O Si O O O Hf Hf Hf Hf Hf Hf O Hf O Hf O O O O O Hf Hf O O O O Hf O O O Hf O O O O O Hf O O O O Hf Hf Hf Hf O O O O O O O O Hf O Hf O O O Hf O O O O Hf O O O O Hf O Hf O O Hf O O O Ta O O Ta Sr O O O O O O O Sr O O O Ta O O Ta O Ta Ta", "tags": "1111011000111011111000110010011000100100011110010011110001100100001101111212212111112121222112222111121212112122121122111121122111221122222212221111111111111111111111111", "positions_angstrom": [[9.388, 8.471, 12.006], [6.188, 7.653, 10.17], [5.63, 6.626, 11.313], [2.699, 7.942, 9.598], [8.864, 7.868, 6.65], [8.989, 1.569, 12.824], [0.061, 7.415, 12.202], [5.533, 2.681, 6.987], [7.373, 4.471, 6.347], [2.384, 2.802, 9.203], [2.593, 8.963, 13.605], [9.238, 3.864, 10.666], [2.948, 7.656, 12.705], [10.433, 10.126, 8.878], [1.06, 0.509, 13.717], [8.81, 1.245, 10.101], [8.673, 8.194, 10.605], [3.167, 1.632, 9.991], [7.718, 7.407, 9.627], [9.747, 3.645, 5.699], [7.304, 3.575, 8.792], [9.928, 2.061, 6.079], [4.606, 7.39, 12.444], [0.711, 2.41, 12.011], [4.35, 5.27, 9.107], [6.373, 3.944, 7.498], [3.277, 9.435, 9.439], [0.784, 9.171, 7.866], [3.167, 4.187, 8.988], [8.767, 8.29, 14.934], [8.983, 9.877, 15.343], [6.188, 0.344, 5.969], [8.029, 0.079, 7.814], [1.421, 7.861, 8.552], [0.312, 3.652, 11.068], [2.064, 2.247, 7.74], [4.922, 0.519, 8.321], [5.843, 0.648, 12.278], [10.311, 8.581, 6.729], [8.949, 4.845, 6.48], [3.718, 6.763, 9.187], [8.436, 8.446, 13.299], [5.72, 9.454, 16.798], [8.54, 4.475, 9.336], [4.087, 0.3, 9.725], [1.906, 10.106, 7.183], [2.13, 1.106, 6.606], [8.689, 0.567, 11.564], [5.07, 1.144, 6.821], [5.334, 5.141, 7.839], [1.987, 10.059, 14.641], [3.259, 10.811, 15.334], [4.82, 0.056, 11.144], [7.887, 5.833, 9.867], [7.746, 10.481, 6.208], [3.649, 1.097, 6.023], [9.071, 6.394, 5.975], [5.085, 5.266, 10.586], [5.886, 2.206, 12.365], [9.815, 1.931, 7.708], [0.899, 1.515, 5.608], [5.632, 10.53, 13.825], [9.45, 4.824, 8.037], [9.256, 0.728, 8.647], [8.181, 7.773, 8.135], [7.981, 8.925, 5.768], [2.41, 7.782, 11.182], [7.237, 10.459, 11.764], [8.751, 1.072, 5.491], [10.572, 1.68, 13.272], [6.694, 6.214, 12.449], [0.941, 3.223, 9.684], [10.512, 6.41, 18.507], [7.294, 9.506, 23.656], [5.418, 8.064, 18.264], [9.044, 6.922, 22.557], [5.541, 1.671, 22.554], [3.849, 5.255, 19.918], [5.541, 6.92, 22.558], [7.164, 4.024, 18.334], [7.16, 5.402, 19.929], [7.207, 1.506, 18.538], [8.759, 2.804, 18.691], [1.783, 6.99, 16.832], [2.04, 10.801, 24.025], [5.514, 4.084, 20.181], [0.296, 5.514, 22.078], [1.052, 9.693, 15.922], [0.293, 9.509, 23.656], [2.041, 6.921, 22.561], [0.289, 10.763, 22.072], [2.046, 1.376, 20.421], [2.062, 4.09, 20.106], [3.79, 10.758, 22.07], [0.293, 4.257, 23.658], [7.293, 2.784, 22.266], [2.04, 3.107, 24.082], [5.785, 9.397, 19.728], [9.032, 7.921, 18.895], [3.823, 3.895, 18.283], [8.498, 9.91, 18.105], [9.044, 8.358, 24.084], [10.455, 2.677, 14.509], [5.541, 10.799, 24.027], [7.439, 10.604, 19.957], [0.293, 8.039, 22.266], [9.482, 1.814, 16.797], [8.931, 4.158, 20.185], [9.04, 10.8, 24.031], [3.836, 10.479, 19.959], [9.043, 1.671, 22.556], [3.793, 9.507, 23.655], [0.409, 10.433, 20.032], [2.042, 8.361, 24.085], [5.521, 1.372, 20.41], [2.038, 6.603, 20.312], [7.294, 10.757, 22.071], [3.791, 8.033, 22.269], [3.632, 9.112, 18.406], [9.055, 9.316, 20.4], [2.072, 9.316, 20.292], [5.491, 2.636, 18.646], [0.292, 2.791, 22.264], [2.158, 2.586, 18.675], [7.219, 7.028, 18.513], [7.293, 8.034, 22.267], [9.039, 5.549, 24.028], [2.129, 7.859, 18.717], [9.129, 1.451, 20.295], [3.807, 1.332, 18.5], [5.542, 3.107, 24.081], [3.788, 5.506, 22.075], [0.252, 5.077, 20.027], [3.936, 6.603, 18.328], [7.29, 5.508, 22.073], [3.791, 2.784, 22.267], [5.54, 5.548, 24.03], [3.791, 4.256, 23.658], [9.044, 3.108, 24.084], [2.039, 1.673, 22.553], [5.484, 6.639, 20.408], [5.542, 8.358, 24.081], [7.292, 4.255, 23.656], [2.042, 5.55, 24.037], [2.409, 6.374, 13.507], [9.404, 4.92, 13.363], [5.106, 10.786, 15.643], [5.75, 5.086, 14.762], [4.53, 7.436, 15.221], [9.987, 10.299, 16.956], [3.457, 5.28, 15.906], [0.724, 0.905, 18.268], [10.122, 7.248, 14.713], [5.517, 1.871, 16.417], [1.018, 4.943, 11.688], [8.988, 6.616, 20.466], [9.456, 4.778, 16.684], [0.351, 8.992, 18.452], [7.294, 3.831, 13.095], [9.892, 9.995, 11.763], [10.737, 3.544, 18.457], [0.937, 5.073, 15.202], [10.669, 3.346, 16.212], [9.33, 7.897, 16.765], [7.369, 7.493, 15.289], [0.411, 5.877, 13.261], [1.928, 2.972, 16.609], [5.933, 6.809, 14.272], [10.555, 6.4, 16.456]]}, "run_times": ["melt and quench of 2 cells with the learned potential PET-MAD, 64 runs (169 atoms): 2,132 to 3,980 s each on 4 vCPUs (AMD EPYC, Intel Xeon).", "r²SCAN relaxation, 128 runs (169 atoms): 130 to 752 s each on 16 vCPUs (AMD EPYC, Intel Xeon).", "HSE06 single point, 4 runs (169 atoms): 419 to 652 s each on 16 vCPUs (AMD EPYC)."]}